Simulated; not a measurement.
{"formula": "K2NaAlF6", "space_group": "Fm-3m", "property": "effective masses", "method": {"name": "r²SCAN without spin–orbit coupling or phonons, as the bare bands' conductivity masses, averaged over each edge's carriers at 300 K", "program": "The DFT code and BoltzTraP2 26.3.1", "known_error": "We have no test on bands as narrow as its holes', whose masses depend strongly on the functional, and whose real carriers often hop as small polarons, while in our tests the electrons' masses of 12 semiconductors were 8% off HSE06's."}, "notes": ["The distance to the next band is the least at one k-point, among the states within 0.1 eV of the edge.", "The remaining notes are on the crystal's structure and ground state.", "The gap of a halide in r²SCAN is typically 25 to 35% too narrow, by our tests."], "structure": {"cell": {"a": 8.084}, "sites": [["K", "8c", 0.25, 0.25, 0.25], ["Na", "4a", 0, 0, 0], ["Al", "4b", 0.5, 0.5, 0.5], ["F", "24e", 0.2758, 0, 0]], "relaxed_in": "r²SCAN", "starting_structure": "a measured one from the Crystallography Open Database"}, "values": {"electron_mass_mₑ": 0.54, "electron_density_of_states_mass_mₑ": 0.54, "effective_density_of_conduction_states_at_300_K_per_cm3": 9.9e+18, "conduction_bottom_at": "Γ", "distance_to_the_next_conduction_band_eV": 2.56, "hole_mass_mₑ": 5.5, "hole_density_of_states_mass_mₑ": 18, "effective_density_of_valence_states_at_300_K_per_cm3": 1.9e+21, "valence_top_at": "Γ", "distance_to_the_next_valence_band_eV": 0.0}, "ground_state": {"method": "r²SCAN", "program": "dft", "energy_above_hull_meV_per_atom": 0, "magnetic_order": "none"}, "notes_on_the_results": {"notes": ["Three bands meet at the valence top."]}, "run_times": {"this_property": ["r²SCAN single point with band energies, 3 runs (10 atoms, 4×4×4 k-mesh): from 6 s (bands at 20 k-points) to 7 s (bands at 112 k-points) on 4 vCPUs, summing to 19 s.", "r²SCAN single point with band energies, 2 runs (10 atoms, 4×4×4 k-mesh, bands at 320 k-points): 7 to 10 s each on 16 vCPUs (AMD EPYC).", "BoltzTraP2, band interpolation and Boltzmann transport (10 atoms, 7 bands, 167 irreducible k-points): 7 s on 4 vCPUs (Intel Xeon).", "Together these used 6.3 vCPU-minutes."]}}